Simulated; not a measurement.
{"formula": "BaBiF6", "space_group": "R-3m", "property": "electric field gradients and quadrupole couplings", "method": {"name": "r²SCAN", "program": "dft", "known_error": "In our tests on 74 crystals, none a known magnet or with a U, 83 quadrupole couplings lay typically 10% from the measured ones, but small ones can be far off, and in four salts with nearly degenerate d orbitals Fe's Mössbauer splittings were mostly 1.6 to 3 times too large."}, "notes": ["The gradients are for atoms at rest. Vzz is the tensor's principal value of largest size. A coupling is the size of eQVzz/h, for the isotope's tabulated quadrupole moment Q (Stone, IAEA, INDC(NDS)-0833, 2021, and for Bi arXiv:2503.19488). The gradients are calculated with harder PAW data than usual, which can change the gradients at elements other than Bi by about a tenth.", "Spin–orbit coupling is left out, which can move the gradients at and beside Bi. In our tests it moved some heavy elements' by next to nothing, and Bi's in Bi₂Se₃ by over half.", "The gradients are those of the magnetic state, whose order, uneven filling of the orbitals or slight distortion can give a site a gradient or an asymmetry that the structure's symmetry forbids. Where it makes a site's atoms differ, the largest is given. An NQR line leaves out the hyperfine field of that order, which would split it.", "The remaining notes are on the crystal's structure and ground state.", "r²SCAN can choose the wrong magnetic order, or give one to a crystal that really has none."], "caution": "The crystal's structure or ground state is in some doubt; see the notes after the results.", "structure": {"cell": {"a": 7.662, "c": 7.733}, "sites": [["Ba", "3a", 0, 0, 0], ["Bi", "3b", 0, 0, 0.5], ["F", "18h", 0.1227, 0.8773, 0.6783]], "relaxed_in": "r²SCAN", "starting_structure": "a calculated one from the Alexandria database"}, "values": {"sites": {"Ba": {"Vzz_1e21_V_per_m2": 8.43, "asymmetry": 0.0, "isotope": "137Ba", "quadrupole_coupling_size_MHz": 48.1, "highest_NQR_line_MHz": 24.1}, "Bi": {"Vzz_1e21_V_per_m2": -15.4, "asymmetry": 0.01, "Vzz_axis": "along c", "isotope": "209Bi", "quadrupole_coupling_size_MHz": 158, "highest_NQR_line_MHz": 26.3}, "F": {"Vzz_1e21_V_per_m2": 11.2, "asymmetry": 0.32}}}, "ground_state": {"method": "r²SCAN", "program": "dft", "energy_above_hull_meV_per_atom": 97, "magnetic_order": "antiferromagnetic"}, "notes_on_the_results": {"notes": ["By Löwdin's projections, Bi's p orbital along the axis of Vzz holds 0.46 electrons, and the two across it 0.43 each on average. These counts move charge from anions to cations, so they compare only between sites with like neighbours, and to about 0.03 electron. In our tests an imbalance of under 0.2 electron followed the gradient poorly.", "The remaining notes are on the crystal's structure and ground state.", "In r²SCAN, a gap as narrow as this crystal's is often half the real one, or less.", "By the formula's charges, its Bi has a partly filled s shell, so in the real crystal those ions may split into two valences, and have no moments. In our tests the lowest forms of BaBiO₃, SrBiO₃ and BiO₂ had two Bi sites and no moments."]}, "run_times": {"this_property": ["r²SCAN single point with electric field gradients (16 atoms, 400 k-points, spin-polarised, 800 eV cutoff): 67 s on 16 vCPUs (AMD EPYC).", "r²SCAN single point (16 atoms, 400 k-points, spin-polarised): 75 s on 16 vCPUs (Intel Xeon).", "Together these used 38 vCPU-minutes."]}}